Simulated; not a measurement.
{"subject": "Diffusion of one Ru adatom on Mo(110) with Ag in a quarter of its top layer", "series": ["Adatoms on Mo(110) with Ag in a quarter of its top layer, in which the adatom changes", "Ru adatoms on Mo(110), with a solute in a quarter of its top layer, in which the solute changes"], "substrate": "The cell has Ag₄Mo₆₀ and one adatom, in 10.89 × 10.89 Å at 109°, and is 22.2 Å high. It was cut from the bcc crystal (a = 3.143 Å in r²SCAN+rVV10), with close-packed rows along x, and its lowest 32 atoms are held. The added element's arrangement is a chosen model, p(2×2), and wasn't compared with others, such as mixed, clustered or misfitted ones. The clean slab was relaxed in each semilocal method, also from one random shake, which found nothing lower by over 0.02 eV. No other reconstruction was tried, whatever the real face does.", "method": {"r²SCAN+rVV10": "Plane-wave PAW in the DFT code, with a cutoff of 450 eV (the middle of a smooth one), 3 × 3 k-points centred on Γ, Gaussian smearing of 0.15 eV extrapolated to zero, and a dipole correction. Spin is collinear, with a free moment. Each site and saddle is converged to 0.03 eV/Å on DFT's own forces, and each saddle's DFT curvature along its path is negative or nearly zero, unless a doubt says otherwise. Forces had an SCF tolerance of 1e-6 eV an atom, which is looser than the default. Each energy had the default, and the program's search for lower electronic states.", "PBEsol": "Converged in the same way at its own lattice constant (-0.4%), with a cutoff of 420 eV. Its points began at r²SCAN+rVV10's, and it had no search of its own for other sites or paths.", "RPBE": "Converged in the same way at its own lattice constant (+1.0%), with a cutoff of 420 eV. Its points began at r²SCAN+rVV10's, and it had no search of its own for other sites or paths.", "search": "The learned potential PET-MAD-S v1.6.0 and then PET-OMat-S v1.0.0, corrected to this case's 42 r²SCAN+rVV10 points, proposed the structures. From 14 unlike places it found 2 sites and traced 4 paths between sites, and 2 exchanges with one surface atom, of which DFT followed the lowest if it came within about 0.6 eV of the hops. Every energy here is DFT's, but which sites a saddle joins, and the stability of each point in other directions, rest on that corrected potential.", "left_out": "The energies have no zero-point or thermal part, and no spin–orbit coupling. The cell is neutral, and the surface has no defects but those named."}, "known_errors": ["No measurement on a strained, capped, alloyed or partly covered metal was compared. Against 87 measured barriers on flat faces, mostly of metals, r²SCAN+rVV10's median error is 26% (0.08 eV), more often too high than too low, which misses our mark of 20%. Between cases that share an adatom or a substrate and differ by over 0.1 eV, it has the right order in 169 of 186 pairs, with a mean error of 47% of the mean difference. The measurements have errors too, and those of different laboratories sometimes differ severalfold. On the 67 that all three have, the median errors are 25% in r²SCAN+rVV10, 26% in PBEsol and 19% in RPBE.", "Against 26 measured adsorption energies of metal atoms, nearly all on metals, r²SCAN+rVV10's median error is 26% (0.53 eV; always guessing the measured median gives 15%), and it binds too strongly in 21. That misses our mark of 10%.", "A harder search from other starts, begun on another potential, was made for 24 random cases of this sort. It changed none of 31 barriers by over 0.03 eV, and 2 more had a value in only one of the searches. Rearranged structures are only met by chance, and it met one over 0.1 eV below the usual search's lowest in 1 of those cases. In one its lowest site was 1.6 eV (20%) higher.", "In 15 random cases on flat metals, two more layers with a finer k-mesh and more vacuum changed barriers by a mean of 0.01 eV (2% of their mean size) and at most 0.03 eV, and adsorption energies by a mean of 0.04 eV (1% or less of their mean size) and at most 0.14 eV. In 1 case the larger cell gave no barrier. In one more the two cells' lowest sites were unlike structures, 2.8 eV apart.", "In 11 random cases on flat metals, a wider cell changed barriers by a mean of 0.01 eV (3% of their mean size) and at most 0.07 eV, and adsorption energies by a mean of 0.04 eV (1% of their mean size) and at most 0.11 eV. In one more the two cells' lowest sites were unlike structures, 1.1 eV apart."], "meanings": "An adsorption energy is from the clean slab and the free atom, and is negative where the atom binds. A barrier for hopping is the highest saddle on the lowest route that was found from the adatom's lowest site to a copy of it, less that site's energy. A structure counts as rearranged, and not as a site, if an atom of the slab has left its place, or if the adatom lies over 2 Å below where it would touch the slab from above (by covalent radii). In an exchange the adatom takes a surface atom's place, and that atom becomes the adatom. Its barrier also counts from the lowest site.", "doubts": ["Some of these results are doubtful; see the notes after them."], "energies_eV": {"barrier for hopping, in the easiest direction": {"r²SCAN+rVV10": 1.794, "PBEsol": 1.779, "RPBE": 1.687}, "barrier for exchange with a surface atom": {"r²SCAN+rVV10": 1.403, "PBEsol": 1.471, "RPBE": 1.115}, "adsorption energy": {"r²SCAN+rVV10": -6.182, "PBEsol": -7.153, "RPBE": -5.706}, "energy after an exchange, from the adatom's lowest site": {"r²SCAN+rVV10": -0.95}, "adsorption energy in the rearranged structure": {"r²SCAN+rVV10": -7.23}}, "agreement_between_methods": ["The barrier for hopping spans 0.107 eV among these 3 methods, or 6% of their mean size.", "The adsorption energy spans 1.447 eV among these 3 methods, or 23% of their mean size.", "Of the easiest hop and exchange, exchange is lower in r²SCAN+rVV10, PBEsol and RPBE.", "They agree on the sign of each energy that more than one of them gives."], "rates_per_second": {"about": "At 25, 100, 250 and 400 °C, for crossing one copy of that saddle from the site that its barrier counts from, by transition-state theory with no tunnelling or recrossing. Every method takes r²SCAN+rVV10's prefactors, which treat the adatom alone, on a held slab, as a quantum harmonic oscillator. The prefactors haven't been checked against measurements, and an error of 0.1 eV in a barrier changes a rate 49-fold at 25 °C and 5.6-fold at 400 °C.", "hopping, in the easiest direction": {"prefactor": "3.5e12, 3.5e12, 3.5e12, 3.5e12 (from vibrations of 3.1, 3.1 and 6.7 THz at the site, and 3.3 and 5.6 THz across the saddle)", "r²SCAN+rVV10": "1.7e-18, 2.1e-12, 1.8e-5, 1.3e-1", "PBEsol": "3.0e-18, 3.3e-12, 2.5e-5, 1.7e-1", "RPBE": "1.1e-16, 5.8e-11, 2.0e-4, 8.2e-1", "fastest_over_slowest": "64, 28, 11, 6.3"}, "exchange with a surface atom": {"prefactor": "3.5e12, 3.5e12, 3.5e12, 3.5e12 (assumed to be that for hopping in the easiest direction, so these rates may be tenfold off or more)", "r²SCAN+rVV10": "6.8e-12, 4.0e-7, 1.1e-1, 1.1e2", "PBEsol": "4.8e-13, 4.8e-8, 2.4e-2, 3.4e1", "RPBE": "5.0e-7, 3.1e-3, 6.3e1, 1.6e4", "fastest_over_slowest": "1.0e6, 6.4e4, 2.7e3, 4.6e2"}}, "routes_in_r²SCAN+rVV10": {"barrier for hopping, in the easiest direction": "Routes of this height span the whole plane. On the corrected potential one of them has 2 moves, of 3.2 and 2.2 Å, and advances by (5.4, 0.0) Å.", "barrier for exchange with a surface atom": "On the corrected potential the Ag atom that is pushed out ends 5.5 Å from where the adatom was."}, "sites_and_saddles_in_r²SCAN+rVV10": {"lowest site": {"place": "0.3 Å from a threefold site", "nearest_neighbours_A": "2 Mo at 2.39, 1 Mo at 2.55", "height_over_the_clean_slab's_outermost_atom_A": 1.28, "most_displaced_atom_of_the_slab": "Ag, by 0.29 Å", "adatom's_Bader_charge_e": -0.56, "adatom's_Hirshfeld_moment_muB": 0.0, "change_in_the_work_function_eV": -0.21, "atoms_around_the_adatom_A": "Ru 0.00 0.00 0.00; Mo -1.31 -1.02 -1.72; Mo 0.52 1.57 -1.73; Mo 1.55 -1.10 -1.70; Ag -2.17 1.54 -0.99; Mo -0.38 0.27 -3.84; Ag -0.38 -3.62 -1.32; Ag 3.29 1.56 -1.32"}, "saddle of the hop": {"energy_over_the_lowest_site_eV": 1.794, "place": "0.5 Å from a short bridge", "nearest_neighbours_A": "1 Mo at 2.16", "height_over_the_clean_slab's_outermost_atom_A": 1.51, "most_displaced_atom_of_the_slab": "Ag, by 0.25 Å", "adatom's_Bader_charge_e": -0.31, "adatom's_Hirshfeld_moment_muB": 0.58, "cell's_moment_muB": 0.62, "change_in_the_work_function_eV": -0.26, "adatom's_rough_share_of_the_motion_along_the_path": 0.89, "atoms_around_the_adatom_A": "Ru 0.00 0.00 0.00; Mo 0.36 -0.82 -1.96; Ag -0.64 1.93 -1.62; Mo -2.35 -0.83 -1.90; Mo 2.08 1.68 -1.95; Mo 3.08 -0.85 -1.93; Ag 1.27 -3.34 -1.42; Mo -1.43 -3.37 -2.03"}, "saddle of the exchange": {"energy_over_the_lowest_site_eV": 1.403, "nearest_neighbours_A": "1 Mo at 2.30, 1 Mo at 2.31", "height_over_the_clean_slab's_outermost_atom_A": 1.13, "most_displaced_atom_of_the_slab": "Ag, by 2.17 Å, with its neighbours 1 Ru at 2.71, 2 Mo at 2.73 Å", "adatom's_Bader_charge_e": -0.36, "adatom's_Hirshfeld_moment_muB": 0.56, "cell's_moment_muB": 0.48, "change_in_the_work_function_eV": -0.22, "adatom's_rough_share_of_the_motion_along_the_path": 0.54, "atoms_around_the_adatom_A": "Ru 0.00 0.00 0.00; Mo -1.52 -0.77 -1.55; Mo 0.21 1.69 -1.55; Ag 2.17 -1.53 0.53; Mo -2.62 1.85 -1.55; Mo -0.82 -3.28 -1.57; Mo 2.82 1.87 -1.57; Mo -0.75 0.53 -3.72; Mo 3.62 -0.69 -1.63; Mo 1.85 -3.18 -1.63"}, "end of the exchange": {"energy_over_the_lowest_site_eV": -0.95, "nearest_neighbours_A": "2 Mo at 2.62, 4 Mo at 2.63, 1 Mo at 2.99, 1 Mo at 3.01, 2 Mo at 3.14", "height_over_the_clean_slab's_outermost_atom_A": -0.5, "most_displaced_atom_of_the_slab": "Ag, by 3.34 Å, with its neighbours 1 Mo at 2.77, 2 Mo at 2.80 Å", "place": "in the place of the atom that it pushed out", "adatom's_Bader_charge_e": -0.77, "adatom's_Hirshfeld_moment_muB": 0.0, "change_in_the_work_function_eV": -0.28, "atoms_around_the_adatom_A": "Ru 0.00 0.00 0.00; Mo 0.83 -2.48 0.06; Mo 2.62 0.04 0.06; Mo -0.92 -1.31 -2.09; Mo 0.93 1.30 -2.09; Mo -0.86 2.49 0.06; Mo -2.63 -0.01 0.06; Mo -1.78 1.26 -2.05; Mo 1.81 -1.28 -2.04; Mo -1.79 -2.58 0.06; Mo 1.83 2.55 0.06; Ag 2.33 -1.64 2.27"}, "other site 1": {"energy_over_the_lowest_site_eV": 0.503, "place": "0.3 Å from a long bridge (the lattice's own site)", "nearest_neighbours_A": "1 Mo at 2.30, 1 Ag at 2.58, 2 Mo at 2.59", "height_over_the_clean_slab's_outermost_atom_A": 1.22, "most_displaced_atom_of_the_slab": "Ag, by 0.57 Å", "adatom's_Bader_charge_e": -0.51, "adatom's_Hirshfeld_moment_muB": 0.0, "change_in_the_work_function_eV": -0.19, "atoms_around_the_adatom_A": "Ru 0.00 0.00 0.00; Mo 0.90 1.27 -1.69; Ag -1.38 -1.95 -0.99; Mo 1.34 -1.51 -1.62; Mo -1.88 0.76 -1.62; Mo -0.15 -0.21 -3.80; Mo 3.55 1.12 -1.70; Mo -0.13 3.72 -1.70"}, "rearranged structure": {"energy_over_the_lowest_site_eV": -1.048, "nearest_neighbours_A": "1 Mo at 2.58, 3 Mo at 2.63, 2 Mo at 2.66, 1 Ag at 2.70, 2 Mo at 2.98", "height_over_the_clean_slab's_outermost_atom_A": -0.54, "most_displaced_atom_of_the_slab": "Ag, by 2.25 Å, with its neighbours 1 Ru at 2.70, 1 Mo at 2.77, 2 Mo at 3.01 Å", "adatom's_Bader_charge_e": -0.75, "adatom's_Hirshfeld_moment_muB": 0.0, "change_in_the_work_function_eV": -0.28, "atoms_around_the_adatom_A": "Ru 0.00 0.00 0.00; Mo -0.91 -1.28 -2.05; Mo 0.95 1.35 -2.04; Mo -2.63 0.05 0.09; Mo 0.92 -2.47 0.09; Mo -0.84 2.52 0.12; Mo 2.66 0.04 0.12; Ag 0.88 1.24 2.23; Mo -1.77 1.30 -2.02; Mo 1.82 -1.23 -2.02; Mo -1.80 -2.55 0.07; Mo 1.87 2.65 0.07"}}, "clean_surface": {"work_function_eV": {"r²SCAN+rVV10": 4.73, "PBEsol": 4.72, "RPBE": 4.46}, "top_layer's_d_band_centre_from_the_Fermi_level_eV": {"r²SCAN+rVV10": {"Ag": -4.48, "Mo": -0.18}}}, "free_atom": {"moment_muB": {"r²SCAN+rVV10": 4.0, "PBEsol": 4.0, "RPBE": 4.0}}, "notes_on_the_results": {"doubts": ["The search met a structure in which the atom has gone beneath the surface, or displaced or reacted with its atoms, and which is 1.05 eV lower in r²SCAN+rVV10. So any barriers are those of a metastable adatom, and the barrier to that structure, which wasn't calculated, may be lower."]}, "run_times": ["r²SCAN+rVV10 relaxation of a bulk metal in the DFT code (1 atoms): 9 s on 8 vCPUs (AMD EPYC).", "r²SCAN+rVV10 relaxation of a clean slab (64 atoms): 427 s on 16 vCPUs (AMD EPYC).", "search for sites and paths on the learned potential PET-MAD-S v1.6.0 (65 atoms): 475 s on 8 vCPUs (AMD EPYC).", "r²SCAN+rVV10 single points that steer the search in the DFT code, 13 runs (65 atoms): 215 to 751 s each on 16 vCPUs (AMD EPYC, AMD EPYC 9755, Intel Xeon, Intel Xeon 6975P-C).", "search for sites and paths on the learned potential PET-OMat-S v1.0.0, corrected to the DFT points so far, 3 runs (65 atoms): 193 to 287 s each on 8 vCPUs (AMD EPYC, Intel Xeon).", "r²SCAN+rVV10 points that settle a minimum, and its search for lower states, in the DFT code, 4 runs (65 atoms): 496 to 1,190 s each on 16 vCPUs (AMD EPYC, AMD EPYC 9755, Intel Xeon).", "r²SCAN+rVV10 points that settle a saddle, and its search for lower states, in the DFT code, 2 runs (65 atoms): 712 to 2,233 s each on 16 vCPUs (AMD EPYC 9755, Intel Xeon).", "r²SCAN+rVV10 single point of a clean slab, with the search for lower states, in the DFT code (64 atoms): 507 s on 16 vCPUs (AMD EPYC).", "r²SCAN+rVV10 states of a free atom in the DFT code (1 atoms): 40 s on 8 vCPUs (AMD EPYC).", "r²SCAN+rVV10 single points for the adatom's vibrations in the DFT code, 2 runs (65 atoms): 429 to 1,118 s each on 16 vCPUs (AMD EPYC, AMD EPYC 9755).", "PBEsol relaxation of a bulk metal in the DFT code (1 atoms): 7 s on 8 vCPUs (AMD EPYC).", "PBEsol relaxation of a clean slab, 2 runs (64 atoms): 31 to 368 s each on 16 vCPUs (AMD EPYC).", "PBEsol single point of a clean slab, with the search for lower states, in the DFT code (64 atoms): 303 s on 16 vCPUs (AMD EPYC).", "PBEsol states of a free atom in the DFT code (1 atoms): 14 s on 8 vCPUs (AMD EPYC).", "PBEsol points that settle a minimum, and its search for lower states, in the DFT code (65 atoms): 520 s on 16 vCPUs (AMD EPYC 9755).", "PBEsol points that settle a saddle, and its search for lower states, in the DFT code, 2 runs (65 atoms): 619 to 1,323 s each on 16 vCPUs (AMD EPYC, Intel Xeon).", "RPBE relaxation of a bulk metal in the DFT code (1 atoms): 7 s on 8 vCPUs (AMD EPYC).", "RPBE relaxation of a clean slab, 2 runs (64 atoms): 35 to 305 s each on 16 vCPUs (AMD EPYC).", "RPBE single point of a clean slab, with the search for lower states, in the DFT code (64 atoms): 312 s on 16 vCPUs (AMD EPYC).", "RPBE states of a free atom in the DFT code (1 atoms): 16 s on 8 vCPUs (AMD EPYC).", "RPBE points that settle a minimum, and its search for lower states, in the DFT code (65 atoms): 450 s on 16 vCPUs (AMD EPYC).", "RPBE points that settle a saddle, and its search for lower states, in the DFT code, 2 runs (65 atoms): 575 to 673 s each on 16 vCPUs (AMD EPYC)."]}